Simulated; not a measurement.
{"formula": "MgSe2O6F2", "space_group": "P-3", "property": "refractive index and optical absorption", "method": {"name": "r²SCAN+rVV10 by independent particles, moved to HSE06's gap, without excitons, local fields, phonons or spin–orbit coupling", "program": "dft", "known_error": "In our tests on 54 crystals with direct gaps over 1.2 eV, it missed the refractive index measured below the gap by 3% on average, while Abbe numbers were about a quarter too high, and absorption near the edge was often only half the measured."}, "notes": ["Local fields would lower the index and the absorption most for light polarised perpendicular to its layers. In our tests on four layered semiconductors, that index less the one within the layers was 0.2 to 0.6 too high, so a large birefringence may be half the real one, and a small one many times too small or of the wrong sign.", "The remaining notes are on the crystal's structure and ground state.", "The gap in r²SCAN+rVV10 is typically 20 to 30% too narrow, by our tests."], "structure": {"cell": {"a": 5.163, "c": 6.785}, "sites": [["Mg", "1a", 0, 0, 0], ["Se", "2d", "1/3", "2/3", 0.2288], ["O", "6g", 0.0487, 0.3448, 0.1774], ["F", "2d", "1/3", "2/3", 0.481]], "relaxed_in": "r²SCAN+rVV10", "starting_structure": "a calculated one from the Alexandria database"}, "values": {"refractive_index_at_long_wavelengths": 1.61, "electronic_permittivity": 2.6, "refractive_index_at_589_nm": 1.63, "refractive_index_at_589_nm_by_polarisation": {"across c": 1.67, "along c": 1.55}, "birefringence_at_long_wavelengths": 0.11, "birefringence_at_589_nm": 0.116, "abbe_number": 53, "onset_of_direct_absorption_at_1_per_μm_eV": 6.19, "onset_above_band_gap_eV": 0.28, "onset_of_direct_absorption_at_10_per_μm_eV": 6.81, "direct_absorption_at_589_nm_per_μm": 0, "efficiency_of_an_ideal_solar_cell_0.5_μm_thick_by_direct_absorption_percent": 0.0}, "ground_state": {"method": "r²SCAN+rVV10", "program": "dft", "energy_above_hull_meV_per_atom": 74, "magnetic_order": "none"}, "notes_on_the_results": {"notes": ["Every transition is moved up by 1.37 eV, which makes the least direct gap 6.05 eV, as in HSE06. The band gap in HSE06 is 5.91 eV, and without phonons nothing is absorbed between the two.", "The transition across r²SCAN+rVV10's least direct gap, at Γ, is forbidden or nearly so: its Kane energy 2|p|²/m is under 0.01 eV. The first transition at that point whose mean Kane energy is 1 eV or more lies 0.12 eV higher.", "Some polarisation reaches 1 per μm at 6.17 eV, and at 6.52 eV all of them do, a spread of 0.35 eV. By axis, it is first reached at 6.17 eV across c and 6.52 eV along c.", "Up to 13 eV, the mean ε₂, smoothed by 0.1 eV, has peaks of 2.0 at 8.2 eV, 4.7 at 9.3 eV and 3.7 at 12.2 eV.", "The onsets share the error of HSE06's gap. In our tests on crystals other than halides to which it gave 4 to 6 eV, HSE06 missed 14 measured band gaps by 0.4 eV on average, nearly always too narrow, and 28 edges of absorption by as much, either way."]}, "run_times": {"this_property": ["HSE06 single point with band energies (11 atoms, 36 k-points, bands at 2 k-points): 12 s on 16 vCPUs (AMD EPYC).", "r²SCAN+rVV10 single point with independent-particle optics (11 atoms, 150 k-points, 75-point k-mesh for the optics, 80 bands, k·p interpolation between the k-points): 33 s on 4 vCPUs (AMD EPYC).", "r²SCAN+rVV10 single point with independent-particle optics (11 atoms, 150 k-points, 1 k-point for the optics, 22 empty bands): 17 s on 4 vCPUs (AMD EPYC).", "Together these used 6.5 vCPU-minutes."]}}